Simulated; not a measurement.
{"formula": "Ti2CuGa3", "space_group": "Cm", "property": "electric field gradients and quadrupole couplings", "method": {"name": "r²SCAN", "program": "dft", "known_error": "In our tests on 74 crystals, 83 quadrupole couplings of various elements lay typically 10% from the measured ones, and within 25% four times in five, though small ones can be far off."}, "notes": ["The gradients are for atoms at rest. Vzz is the tensor's principal value of largest size. A coupling is the size of eQVzz/h, for the isotope's tabulated quadrupole moment Q (Stone, IAEA, INDC(NDS)-0833, 2021). A site's number counts its element's sites in the structure's order."], "caution": "Some of these results are doubtful; see the notes after them.", "values": {"sites": {"Ti1": {"Vzz_1e21_V_per_m2": -6.02, "asymmetry": 0.09, "isotope": "49Ti", "quadrupole_coupling_size_MHz": 35.9, "highest_NQR_line_MHz": 7.69}, "Ti2": {"Vzz_1e21_V_per_m2": -5.98, "asymmetry": 0.13, "isotope": "49Ti", "quadrupole_coupling_size_MHz": 35.7, "highest_NQR_line_MHz": 7.65}, "Cu": {"Vzz_1e21_V_per_m2": 0.39, "asymmetry": 0.47, "Vzz_axis": "at 39° to its shortest bond (to Ga)", "isotope": "63Cu", "quadrupole_coupling_size_MHz": 2.08, "highest_NQR_line_MHz": 1.08}, "Ga1": {"Vzz_1e21_V_per_m2": 2.65, "asymmetry": 0.04, "isotope": "69Ga", "quadrupole_coupling_size_MHz": 10.9, "highest_NQR_line_MHz": 5.47}, "Ga2": {"Vzz_1e21_V_per_m2": 4.7, "asymmetry": 0.79, "isotope": "69Ga", "quadrupole_coupling_size_MHz": 19.4, "highest_NQR_line_MHz": 10.7}, "Ga3": {"Vzz_1e21_V_per_m2": 7.1, "asymmetry": 0.83, "isotope": "69Ga", "quadrupole_coupling_size_MHz": 29.4, "highest_NQR_line_MHz": 16.3}}}, "structure": {"cell": {"a": 9.341, "b": 4.169, "c": 5.906, "beta": 129.19}, "sites": [["Ti", "2a", 0, 0, 0], ["Ti", "2a", 0.0167, 0, 0.5128], ["Cu", "2a", 0.3381, 0, 0.5587], ["Ga", "2a", 0.3435, 0, 0.1044], ["Ga", "2a", 0.6631, 0, 0.914], ["Ga", "2a", 0.6841, 0, 0.426]], "relaxed_in": "r²SCAN", "starting_structure": "a guess, made by putting other elements into another crystal's structure, and relaxing or resizing it with learned potentials"}, "ground_state": {"method": "r²SCAN", "program": "dft", "energy_above_hull_meV_per_atom": 27, "magnetic_order": "none"}, "notes_on_the_results": {"notes": ["By Löwdin's projections, Cu's d orbitals hold 9.68 electrons, and dxy + dx²−y² − (dxz + dyz)/2 − dz² is −0.02, with z along the axis of Vzz. These counts move charge from anions to cations, so they compare only between sites with like neighbours, and to about 0.03 electron. A positive imbalance makes Vzz more positive, but uneven p orbitals, which aren't counted, often outweigh it.", "At Ti1, Ti2, Ga1, Ga2 and Ga3, a coarser mesh of k-points may change the gradient by up to a quarter, or by 0.04 × 10²¹ V/m² where it is small.", "Where the asymmetry is near 1, Vzz's sign and axis say little."]}, "run_times": {"this_property": ["r²SCAN single point with electric field gradients, 2 runs (6 atoms): 27 s (2,025 k-points) and 66 s (4,800 k-points) on 16 vCPUs (AMD EPYC).", "r²SCAN single point (6 atoms, 1,008 k-points): 96 s on 4 vCPUs (AMD EPYC).", "Together these used 31 vCPU-minutes."]}}